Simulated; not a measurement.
{"material": "ZrAl₃ on Ge(110)", "family": "metallic compounds on silicon and germanium", "design": {"semiconductor": "Ge", "face": "(110)", "contact": "ZrAl3"}, "name": "ZrAl₃ on Ge(110)", "semiconductor": "Ge", "semiconductor_face": "(110)", "contact": "ZrAl3", "contact_structure": "relaxed from COD 2100751", "contact_space_group": "I4/mmm", "spin": "none, so any magnetic order is left out", "terminating_element": null, "segregated_element": null, "method": "Periodic cells of alternating semiconductor and contact, each with two interfaces and its own orientation of the contact, which takes the strain. The learned potential PET-MAD chose each cell's endings and arrangement. Our DFT code then relaxed all but the semiconductor's middle in r²SCAN (PAW, 480 eV). A barrier joins r²SCAN's Fermi level to the bulk's HSE06 band edges through the electrostatic potential in that middle, with spin–orbit coupling in the valence edge. It and the interface energy are means of the cell's two interfaces. The interface energy is against the bulk semiconductor and the strained contact, whose strain energy is the learned potential's, at the chemical potentials given, which are in the middle of any range that is left free, and against the pure element for any added atoms. That with no reservoir has each cell at the potentials that favour it least, of those that the two crystals allow. A relaxation has settled once its forces are under 0.12 eV/Å and the next step promises under 0.03 eV, or once they are under 0.35 eV/Å and two steps have gained under 0.03 eV.", "check_against_measurements": {"summary": "This method failed its comparison with measurements on such contacts. Against published barriers of 12 compound contacts on Si and Ge, half of them sputtered nitrides and most with one reading, it was 0.30 eV off (root mean square). The difference between two contacts was 0.36 eV off, which is worse than the 0.26 eV of predicting none, and had the right sign in only 7 of 18 pairs that differ by 0.2 eV or more. Three of the nitrides, including the worst miss, had an amorphous layer at the interface, which the calculation lacks, but it fails without them too. SiGe and interface energies are unchecked. So these values are this method's, and aren't known to be a real contact's.", "properties": {}}, "known_limit": "In the comparison with measurements, six of the seven contacts on Ge whose electron barriers were calculated under 0.35 eV measure 0.49 to 0.60 eV. So a low calculated electron barrier on Ge, or a high one for holes, is probably not a real contact's.", "notes": ["every interface is clean and at 0 K; the search lets the outer 3 to 4 Å of each crystal mix, which for a reactive metal can take up most or all of the contact, as that may be only 11 Å thick", "the search is short and can miss the lowest arrangement, and the barriers have no image lowering or band bending", "the k-mesh is shifted to leave out the zone's centre, so states at a band's very edge aren't sampled; a negative barrier means that the Fermi level lies in the band, and its size is rough", "VASP supplied the band edges' small steps from the k-mesh to the true extrema, and the spin–orbit shift"], "caution": "Some of these results are doubtful; see the notes after them.", "electron_barrier_eV": 0.34, "hole_barrier_eV": 0.31, "hse06_band_gap_eV": 0.65, "interface_energy_J_per_m2": 0.95, "interface_energy_with_no_reservoir_J_per_m2": 1.58, "values_are": "means over the cells", "cells_without_a_result": 0, "barrier_standard_error_eV": 0.08, "barrier_standard_error_is": "from the 0.14 eV by which such a contact's cells usually scatter", "chemical_potentials_against_the_elements_eV": {"Ge": 0.0, "Zr": -1.06, "Al": -0.35}, "cells": [{"contact_face": "(001)", "contact_strains_percent": [6.4, 0.3], "area_angstrom2": 68.3, "formula": "Al40Ge78Zr20", "electron_barrier_eV": 0.2, "hole_barrier_eV": 0.45, "interface_energy_J_per_m2": 0.92, "k_mesh": [6, 2, 1], "largest_force_eV_per_angstrom": 0.094, "relaxation_settled": true, "thickest_mixed_layer_angstrom": 0.6, "contact_atoms": 60, "contact_atoms_over_3.6_angstrom_from_the_semiconductors": 40, "structure_from_the_learned_potential": {"lattice_angstrom": [[0.0, 5.676, 0.0], [-12.04, 0.0, 0.0], [5.014, -2.834, 41.855]], "species": ["Al", "Al", "Al", "Al", "Al", "Al", "Al", "Al", "Al", "Al", "Al", "Zr", "Al", "Zr", "Zr", "Zr", "Ge", "Ge", "Ge", "Ge", "Ge", "Ge", "Zr", "Zr", "Ge", "Ge", "Ge", "Ge", "Ge", "Ge", "Ge", "Ge", "Ge", "Ge", "Ge", "Ge", "Ge", "Ge", "Ge", "Ge", "Ge", "Ge", "Ge", "Ge", "Ge", "Ge", "Ge", "Ge", "Ge", "Ge", "Ge", "Ge", "Ge", "Ge", "Ge", "Ge", "Ge", "Ge", "Ge", "Ge", "Ge", "Ge", "Ge", "Ge", "Ge", "Ge", "Ge", "Ge", "Ge", "Ge", "Ge", "Ge", "Ge", "Ge", "Ge", "Ge", "Ge", "Ge", "Ge", "Ge", "Ge", "Ge", "Ge", "Ge", "Ge", "Ge", "Ge", "Ge", "Ge", "Ge", "Zr", "Zr", "Ge", "Ge", "Ge", "Ge", "Ge", "Ge", "Zr", "Zr", "Zr", "Al", "Zr", "Al", "Al", "Al", "Al", "Al", "Al", "Al", "Al", "Al", "Al", "Al", "Al", "Al", "Al", "Al", "Zr", "Zr", "Zr", "Zr", "Al", "Al", "Al", "Al", "Al", "Al", "Al", "Al", "Zr", "Zr", "Zr", "Zr", "Al", "Al", "Al", "Al"], "cartesian_positions_angstrom": [[-5.522, 4.974, -16.717], [-8.526, 2.151, -16.716], [-8.528, 5.033, -16.711], [-11.554, 2.164, -16.709], [-5.531, 2.093, -16.709], [-2.509, 4.959, -16.708], [-11.539, 4.982, -16.686], [-2.516, 2.139, -16.685], [-1.011, 0.725, -14.738], [-4.071, 3.56, -14.721], [-9.986, 3.565, -14.716], [-7.029, 3.567, -14.555], [-7.03, 0.73, -14.483], [-10.117, 0.76, -14.442], [-3.944, 0.689, -14.434], [-1.011, 3.562, -14.364], [-8.594, 4.991, -12.647], [-5.46, 2.162, -12.64], [-11.226, 2.32, -12.445], [-2.835, 4.801, -12.435], [-2.575, 2.244, -12.416], [-11.465, 4.871, -12.415], [-8.322, 2.192, -12.041], [-5.747, 4.963, -12.036], [-6.106, 1.639, -10.209], [-7.951, 5.474, -10.204], [-2.041, 1.406, -10.119], [-12.001, 5.7, -10.117], [-10.051, 1.509, -10.054], [-3.984, 5.588, -10.056], [-1.994, 2.824, -8.073], [-0.004, 4.273, -8.076], [-6.011, 2.838, -8.027], [-8.031, 4.263, -8.026], [-10.04, 2.856, -8.008], [-3.999, 4.24, -8.01], [-2.007, 1.419, -6.02], [-10.033, 1.419, -6.02], [-6.02, 1.419, -6.02], [0.0, 0.0, -6.02], [-8.027, 0.0, -6.02], [-4.013, 0.0, -6.02], [0.0, 4.257, -4.013], [-8.027, 4.257, -4.013], [-4.013, 4.257, -4.013], [-10.033, 2.838, -4.013], [-6.02, 2.838, -4.013], [-2.007, 2.838, -4.013], [-10.033, 1.419, -2.007], [-6.02, 1.419, -2.007], [-2.007, 1.419, -2.007], [-8.027, 0.0, -2.007], [-4.013, 0.0, -2.007], [0.0, 0.0, -2.007], [-8.027, 4.257, 0.0], [-4.013, 4.257, 0.0], [0.0, 4.257, 0.0], [-6.02, 2.838, 0.0], [-2.007, 2.838, 0.0], [-10.033, 2.838, 0.0], [-6.02, 1.419, 2.007], [-2.007, 1.419, 2.007], [-10.033, 1.419, 2.007], [-4.013, 0.0, 2.007], [0.0, 0.0, 2.007], [-8.027, 0.0, 2.007], [-4.013, 4.257, 4.013], [0.0, 4.257, 4.013], [-8.027, 4.257, 4.013], [-2.007, 2.838, 4.013], [-10.033, 2.838, 4.013], [-6.02, 2.838, 4.013], [-2.007, 1.419, 6.02], [-10.033, 1.419, 6.02], [-6.02, 1.419, 6.02], [0.0, 0.0, 6.02], [-8.027, 0.0, 6.02], [-4.013, 0.0, 6.02], [-8.014, 4.241, 8.012], [-2.019, 2.852, 8.007], [-0.01, 4.255, 8.023], [-10.026, 2.838, 8.028], [-4.02, 4.272, 8.074], [-6.01, 2.826, 8.072], [-2.026, 1.497, 10.049], [-8.0, 5.595, 10.056], [-3.98, 5.697, 10.118], [-6.054, 1.408, 10.118], [-11.964, 5.448, 10.204], [-10.127, 1.626, 10.202], [-9.766, 4.961, 12.036], [-0.305, 2.185, 12.034], [-3.451, 4.864, 12.413], [-6.586, 2.251, 12.415], [-6.852, 4.806, 12.432], [-3.22, 2.312, 12.44], [-9.488, 2.158, 12.631], [-0.577, 4.984, 12.642], [-5.029, 3.567, 14.366], [-7.964, 0.693, 14.429], [-2.095, 0.762, 14.438], [-11.049, 0.729, 14.487], [-11.05, 3.566, 14.55], [-8.091, 3.565, 14.72], [-1.968, 3.566, 14.717], [-5.029, 0.73, 14.732], [-6.536, 2.143, 16.682], [-3.518, 4.988, 16.682], [-9.55, 2.094, 16.705], [-9.546, 4.98, 16.712], [-0.508, 2.154, 16.712], [-0.508, 5.034, 16.706], [-6.527, 4.965, 16.705], [-3.532, 2.168, 16.707], [-5.03, 3.569, 18.805], [-2.019, 0.741, 18.791], [-11.05, 3.566, 18.792], [-8.041, 0.717, 18.797], [-2.041, 3.579, 18.938], [-11.052, 0.726, 18.948], [-8.021, 3.553, 18.933], [-5.03, 0.73, 18.931], [-6.535, 2.148, 20.925], [-3.532, 4.993, 20.928], [-0.513, 2.147, 20.926], [-9.535, 4.977, 20.922], [-6.535, 4.985, 20.926], [-3.53, 2.151, 20.928], [-0.514, 4.986, 20.925], [-9.538, 2.144, 20.923], [-8.038, 3.562, 22.922], [-5.047, 0.74, 22.917], [-2.014, 3.568, 22.904], [-11.025, 0.714, 22.915], [-5.024, 3.578, 23.06], [-2.014, 0.731, 23.063], [-11.046, 3.554, 23.063], [-8.036, 0.725, 23.05]]}, "structure_relaxed_in_r2scan": {"lattice_angstrom": [[0.0, 5.676, 0.0], [-12.04, 0.0, 0.0], [5.015, -2.834, 41.767]], "species": ["Al", "Al", "Al", "Al", "Al", "Al", "Al", "Al", "Al", "Al", "Al", "Zr", "Al", "Zr", "Zr", "Zr", "Ge", "Ge", "Ge", "Ge", "Ge", "Ge", "Zr", "Zr", "Ge", "Ge", "Ge", "Ge", "Ge", "Ge", "Ge", "Ge", "Ge", "Ge", "Ge", "Ge", "Ge", "Ge", "Ge", "Ge", "Ge", "Ge", "Ge", "Ge", "Ge", "Ge", "Ge", "Ge", "Ge", "Ge", "Ge", "Ge", "Ge", "Ge", "Ge", "Ge", "Ge", "Ge", "Ge", "Ge", "Ge", "Ge", "Ge", "Ge", "Ge", "Ge", "Ge", "Ge", "Ge", "Ge", "Ge", "Ge", "Ge", "Ge", "Ge", "Ge", "Ge", "Ge", "Ge", "Ge", "Ge", "Ge", "Ge", "Ge", "Ge", "Ge", "Ge", "Ge", "Ge", "Ge", "Zr", "Zr", "Ge", "Ge", "Ge", "Ge", "Ge", "Ge", "Zr", "Zr", "Zr", "Al", "Zr", "Al", "Al", "Al", "Al", "Al", "Al", "Al", "Al", "Al", "Al", "Al", "Al", "Al", "Al", "Al", "Zr", "Zr", "Zr", "Zr", "Al", "Al", "Al", "Al", "Al", "Al", "Al", "Al", "Zr", "Zr", "Zr", "Zr", "Al", "Al", "Al", "Al"], "cartesian_positions_angstrom": [[-5.548, 4.978, -16.685], [-8.514, 2.151, -16.686], [-8.519, 5.02, -16.688], [-11.555, 2.165, -16.678], [-5.546, 2.105, -16.687], [-2.507, 4.959, -16.676], [-11.536, 4.97, -16.658], [-2.525, 2.152, -16.658], [-1.011, 0.72, -14.789], [-4.058, 3.59, -14.77], [-9.999, 3.535, -14.775], [-7.028, 3.562, -14.514], [-7.03, 0.726, -14.538], [-10.08, 0.746, -14.376], [-3.986, 0.703, -14.374], [-1.011, 3.557, -14.331], [-8.615, 4.897, -12.597], [-5.433, 2.248, -12.589], [-11.191, 2.348, -12.43], [-2.861, 4.769, -12.426], [-2.608, 2.199, -12.39], [-11.439, 4.912, -12.39], [-8.276, 2.105, -12.013], [-5.777, 5.038, -12.017], [-6.054, 1.602, -10.181], [-8.004, 5.501, -10.18], [-2.028, 1.41, -10.088], [-12.015, 5.696, -10.086], [-10.1, 1.533, -10.034], [-3.936, 5.565, -10.04], [-1.99, 2.822, -8.058], [-0.012, 4.275, -8.06], [-6.004, 2.841, -8.027], [-8.037, 4.255, -8.026], [-10.048, 2.865, -7.999], [-3.993, 4.233, -8.002], [-2.007, 1.419, -6.02], [-10.033, 1.419, -6.02], [-6.02, 1.419, -6.02], [0.0, 0.0, -6.02], [-8.027, 0.0, -6.02], [-4.013, 0.0, -6.02], [0.0, 4.257, -4.013], [-8.027, 4.257, -4.013], [-4.013, 4.257, -4.013], [-10.033, 2.838, -4.013], [-6.02, 2.838, -4.013], [-2.007, 2.838, -4.013], [-10.033, 1.419, -2.007], [-6.02, 1.419, -2.007], [-2.007, 1.419, -2.007], [-8.027, 0.0, -2.007], [-4.013, 0.0, -2.007], [0.0, 0.0, -2.007], [-8.027, 4.257, 0.0], [-4.013, 4.257, 0.0], [0.0, 4.257, 0.0], [-6.02, 2.838, 0.0], [-2.007, 2.838, 0.0], [-10.033, 2.838, 0.0], [-6.02, 1.419, 2.007], [-2.007, 1.419, 2.007], [-10.033, 1.419, 2.007], [-4.013, 0.0, 2.007], [0.0, 0.0, 2.007], [-8.027, 0.0, 2.007], [-4.013, 4.257, 4.013], [0.0, 4.257, 4.013], [-8.027, 4.257, 4.013], [-2.007, 2.838, 4.013], [-10.033, 2.838, 4.013], [-6.02, 2.838, 4.013], [-2.007, 1.419, 6.02], [-10.033, 1.419, 6.02], [-6.02, 1.419, 6.02], [0.0, 0.0, 6.02], [-8.027, 0.0, 6.02], [-4.013, 0.0, 6.02], [-8.008, 4.234, 8.007], [-2.023, 2.863, 8.001], [-0.012, 4.254, 8.029], [-10.018, 2.84, 8.031], [-4.027, 4.275, 8.061], [-6.005, 2.822, 8.061], [-2.081, 1.535, 10.041], [-7.953, 5.568, 10.046], [-3.991, 5.692, 10.092], [-6.042, 1.411, 10.095], [-12.024, 5.502, 10.185], [-10.07, 1.601, 10.186], [-9.804, 5.038, 12.023], [-0.263, 2.102, 12.024], [-3.412, 4.902, 12.397], [-6.621, 2.199, 12.401], [-6.885, 4.777, 12.434], [-3.19, 2.339, 12.44], [-9.452, 2.254, 12.594], [-0.596, 4.896, 12.607], [-5.033, 3.572, 14.349], [-8.009, 0.707, 14.384], [-2.06, 0.746, 14.391], [-11.055, 0.724, 14.553], [-11.053, 3.561, 14.527], [-8.083, 3.593, 14.779], [-1.986, 3.535, 14.78], [-5.031, 0.733, 14.793], [-6.545, 2.158, 16.674], [-3.516, 4.978, 16.677], [-9.563, 2.109, 16.707], [-9.568, 4.975, 16.703], [-0.495, 2.151, 16.703], [-0.498, 5.021, 16.704], [-6.529, 4.964, 16.693], [-3.536, 2.169, 16.695], [-5.034, 3.568, 18.798], [-2.027, 0.739, 18.786], [-11.045, 3.564, 18.785], [-8.033, 0.718, 18.794], [-2.014, 3.576, 18.885], [-11.045, 0.726, 18.9], [-8.044, 3.558, 18.882], [-5.034, 0.731, 18.863], [-6.534, 2.147, 20.897], [-3.535, 4.989, 20.882], [-0.513, 2.148, 20.898], [-9.533, 4.982, 20.912], [-6.536, 4.986, 20.897], [-3.533, 2.153, 20.887], [-0.514, 4.986, 20.898], [-9.537, 2.143, 20.908], [-8.034, 3.564, 22.929], [-5.024, 0.737, 22.908], [-2.023, 3.569, 22.892], [-11.054, 0.719, 22.91], [-5.036, 3.577, 23.001], [-2.022, 0.73, 23.012], [-11.04, 3.556, 23.009], [-8.034, 0.726, 22.996]]}}, {"contact_face": "(001)", "contact_strains_percent": [0.3, -5.4], "area_angstrom2": 91.1, "formula": "Al60Ge121Zr26", "electron_barrier_eV": 0.34, "hole_barrier_eV": 0.31, "interface_energy_J_per_m2": 0.88, "rough_electron_barriers_at_the_semiconductors_upper_and_lower_faces_from_the_field_in_its_middle_eV": [0.46, 0.22], "k_mesh": [6, 2, 1], "largest_force_eV_per_angstrom": 0.112, "relaxation_settled": true, "thickest_mixed_layer_angstrom": 0.3, "contact_atoms": 86, "contact_atoms_over_3.6_angstrom_from_the_semiconductors": 60, "structure_from_the_learned_potential": {"lattice_angstrom": [[0.0, 5.676, 0.0], [-16.053, 0.0, 0.0], [-7.804, 0.037, 46.205]], "species": ["Al", "Al", "Al", "Al", "Al", "Al", "Al", "Al", "Al", "Al", "Al", "Al", "Al", "Al", "Al", "Al", "Al", "Al", "Zr", "Zr", "Zr", "Zr", "Zr", "Zr", "Ge", "Ge", "Ge", "Ge", "Zr", "Ge", "Ge", "Zr", "Ge", "Ge", "Ge", "Ge", "Ge", "Ge", "Ge", "Ge", "Ge", "Ge", "Ge", "Ge", "Ge", "Ge", "Ge", "Ge", "Ge", "Ge", "Ge", "Ge", "Ge", "Ge", "Ge", "Ge", "Ge", "Ge", "Ge", "Ge", "Ge", "Ge", "Ge", "Ge", "Ge", "Ge", "Ge", "Ge", "Ge", "Ge", "Ge", "Ge", "Ge", "Ge", "Ge", "Ge", "Ge", "Ge", "Ge", "Ge", "Ge", "Ge", "Ge", "Ge", "Ge", "Ge", "Ge", "Ge", "Ge", "Ge", "Ge", "Ge", "Ge", "Ge", "Ge", "Ge", "Ge", "Ge", "Ge", "Ge", "Ge", "Ge", "Ge", "Ge", "Ge", "Ge", "Ge", "Ge", "Ge", "Ge", "Ge", "Ge", "Ge", "Ge", "Ge", "Ge", "Ge", "Ge", "Ge", "Ge", "Ge", "Ge", "Ge", "Ge", "Ge", "Ge", "Ge", "Ge", "Ge", "Ge", "Ge", "Ge", "Ge", "Ge", "Ge", "Ge", "Ge", "Ge", "Ge", "Ge", "Ge", "Ge", "Ge", "Ge", "Ge", "Ge", "Ge", "Zr", "Zr", "Zr", "Zr", "Zr", "Zr", "Al", "Al", "Al", "Al", "Al", "Al", "Al", "Al", "Al", "Al", "Al", "Al", "Al", "Al", "Al", "Al", "Al", "Al", "Al", "Al", "Al", "Al", "Al", "Al", "Zr", "Zr", "Zr", "Zr", "Zr", "Zr", "Al", "Al", "Al", "Al", "Al", "Al", "Al", "Al", "Al", "Al", "Al", "Al", "Zr", "Zr", "Zr", "Zr", "Zr", "Zr", "Al", "Al", "Al", "Al", "Al", "Al"], "cartesian_positions_angstrom": [[-14.248, 4.91, -18.935], [-3.591, 1.985, -18.931], [-8.946, 2.014, -18.805], [-8.951, 4.776, -18.802], [-6.245, 1.98, -18.812], [-6.228, 4.779, -18.808], [-14.311, 2.054, -18.849], [-11.609, 1.985, -18.8], [-11.592, 4.796, -18.808], [-0.908, 5.14, -18.799], [-3.559, 4.912, -18.768], [-0.95, 2.246, -18.782], [-7.647, 0.542, -17.012], [-15.538, 3.729, -17.033], [-4.718, 3.196, -16.906], [-13.029, 0.477, -16.915], [-10.213, 3.311, -16.67], [-2.482, 1.296, -16.506], [-12.917, 3.299, -16.564], [-7.488, 3.373, -16.449], [-10.309, 0.463, -16.423], [-5.06, 0.303, -16.341], [-15.719, 0.939, -16.416], [-2.08, 4.132, -16.297], [-11.98, 5.051, -14.474], [-9.156, 1.946, -14.421], [-7.962, 5.246, -14.379], [-13.683, 1.309, -14.438], [-14.729, 4.137, -14.324], [-6.615, 1.706, -14.331], [-1.097, 2.496, -14.345], [-4.057, 2.761, -14.203], [-3.467, 5.628, -14.09], [-0.998, 0.025, -14.084], [-9.909, 2.797, -12.179], [-11.992, 4.136, -12.194], [-14.005, 2.652, -12.137], [-6.094, 2.834, -12.089], [-8.026, 4.348, -12.05], [-0.142, 4.354, -11.994], [-4.037, 4.351, -11.967], [-2.071, 2.804, -11.977], [-12.001, 5.618, -10.171], [-10.018, 1.417, -10.129], [-8.016, 0.028, -10.033], [-14.012, 1.379, -10.056], [-6.034, 1.461, -10.042], [-2.005, 1.393, -9.991], [-16.038, 0.018, -9.972], [-4.042, 0.038, -9.954], [-10.043, 2.814, -8.072], [-12.019, 4.284, -8.074], [-14.009, 2.833, -8.05], [-8.047, 4.264, -8.038], [-6.042, 2.846, -8.02], [-2.005, 2.845, -8.017], [-16.031, 4.239, -8.011], [-4.027, 4.239, -8.002], [-14.047, 1.419, -6.02], [-10.033, 1.419, -6.02], [-6.02, 1.419, -6.02], [-2.007, 1.419, -6.02], [-12.04, 0.0, -6.02], [-8.027, 0.0, -6.02], [-4.013, 0.0, -6.02], [0.0, 0.0, -6.02], [-12.04, 4.257, -4.013], [-8.027, 4.257, -4.013], [-4.013, 4.257, -4.013], [0.0, 4.257, -4.013], [-10.033, 2.838, -4.013], [-6.02, 2.838, -4.013], [-2.007, 2.838, -4.013], [-14.047, 2.838, -4.013], [-10.033, 1.419, -2.007], [-6.02, 1.419, -2.007], [-2.007, 1.419, -2.007], [-14.047, 1.419, -2.007], [-8.027, 0.0, -2.007], [-4.013, 0.0, -2.007], [0.0, 0.0, -2.007], [-12.04, 0.0, -2.007], [-8.027, 4.257, 0.0], [-4.013, 4.257, 0.0], [0.0, 4.257, 0.0], [-12.04, 4.257, 0.0], [-6.02, 2.838, 0.0], [-2.007, 2.838, 0.0], [-14.047, 2.838, 0.0], [-10.033, 2.838, 0.0], [-6.02, 1.419, 2.007], [-2.007, 1.419, 2.007], [-14.047, 1.419, 2.007], [-10.033, 1.419, 2.007], [-4.013, 0.0, 2.007], [0.0, 0.0, 2.007], [-12.04, 0.0, 2.007], [-8.027, 0.0, 2.007], [-4.013, 4.257, 4.013], [0.0, 4.257, 4.013], [-12.04, 4.257, 4.013], [-8.027, 4.257, 4.013], [-2.007, 2.838, 4.013], [-14.047, 2.838, 4.013], [-10.033, 2.838, 4.013], [-6.02, 2.838, 4.013], [-2.007, 1.419, 6.02], [-14.047, 1.419, 6.02], [-10.033, 1.419, 6.02], [-6.02, 1.419, 6.02], [0.0, 0.0, 6.02], [-12.04, 0.0, 6.02], [-8.027, 0.0, 6.02], [-4.013, 0.0, 6.02], [-10.036, 2.831, 8.021], [-8.017, 4.242, 8.027], [-12.054, 4.242, 8.025], [-14.054, 2.825, 8.039], [-6.018, 2.825, 8.04], [-4.018, 4.277, 8.044], [-16.052, 4.278, 8.043], [-2.008, 2.855, 8.052], [-10.038, 1.319, 9.952], [-4.018, 0.057, 10.037], [-0.005, 0.057, 10.036], [-12.045, 5.625, 10.052], [-8.031, 5.626, 10.056], [-14.022, 1.426, 10.069], [-6.054, 1.427, 10.073], [-2.011, 1.469, 10.102], [-10.04, 2.637, 11.957], [-14.037, 2.897, 12.046], [-11.943, 4.173, 12.043], [-8.137, 4.172, 12.047], [-6.043, 2.898, 12.05], [-4.035, 4.346, 12.036], [-16.041, 4.349, 12.036], [-2.01, 2.857, 12.181], [-14.15, 1.829, 14.241], [-5.942, 1.819, 14.239], [-10.043, 1.623, 14.252], [-8.755, 5.045, 14.272], [-11.34, 5.049, 14.269], [-15.791, 5.362, 14.285], [-4.275, 5.361, 14.284], [-0.651, 2.03, 14.349], [-3.388, 2.037, 14.352], [-7.395, 0.716, 16.284], [-12.705, 0.705, 16.285], [-2.019, 0.577, 16.326], [-10.048, 3.497, 16.328], [-15.413, 3.497, 16.344], [-4.679, 3.504, 16.341], [-12.728, 3.538, 16.467], [-7.369, 3.55, 16.46], [-2.021, 3.433, 16.588], [-15.39, 0.658, 16.816], [-4.709, 0.665, 16.803], [-10.051, 0.677, 16.852], [-6.049, 2.126, 18.636], [-14.05, 2.116, 18.645], [-11.408, 2.125, 18.641], [-14.041, 4.897, 18.641], [-6.058, 4.91, 18.636], [-8.692, 2.132, 18.641], [-11.404, 4.897, 18.643], [-8.696, 4.9, 18.64], [-0.691, 4.886, 18.661], [-3.354, 4.892, 18.655], [-0.698, 2.078, 18.657], [-3.348, 2.083, 18.656], [-12.725, 0.666, 20.856], [-15.4, 3.49, 20.873], [-2.022, 0.648, 20.871], [-4.699, 3.506, 20.86], [-7.376, 0.685, 20.846], [-10.052, 3.516, 20.86], [-12.725, 3.502, 20.916], [-15.398, 0.652, 20.908], [-2.021, 3.486, 20.92], [-4.699, 0.667, 20.903], [-7.375, 3.522, 20.91], [-10.05, 0.676, 20.9], [-14.064, 2.058, 23.024], [-0.682, 4.899, 23.028], [-3.359, 2.068, 23.013], [-6.036, 4.942, 23.006], [-8.714, 2.115, 23.011], [-11.39, 4.937, 23.018], [-11.387, 2.092, 23.017], [-14.066, 4.905, 23.022], [-0.68, 2.05, 23.028], [-3.357, 4.908, 23.016], [-6.037, 2.1, 23.006], [-8.72, 4.956, 23.012], [-12.721, 3.48, 25.124], [-15.398, 0.621, 25.15], [-2.015, 3.458, 25.127], [-4.691, 0.66, 25.105], [-7.38, 3.559, 25.104], [-10.047, 0.719, 25.133], [-12.724, 0.637, 25.163], [-15.395, 3.46, 25.175], [-2.021, 0.621, 25.191], [-4.696, 3.496, 25.144], [-7.373, 0.725, 25.15], [-10.049, 3.562, 25.192]]}, "structure_relaxed_in_r2scan": {"lattice_angstrom": [[0.0, 5.676, 0.0], [-16.053, 0.0, 0.0], [-7.815, 0.058, 46.071]], "species": ["Al", "Al", "Al", "Al", "Al", "Al", "Al", "Al", "Al", "Al", "Al", "Al", "Al", "Al", "Al", "Al", "Al", "Al", "Zr", "Zr", "Zr", "Zr", "Zr", "Zr", "Ge", "Ge", "Ge", "Ge", "Zr", "Ge", "Ge", "Zr", "Ge", "Ge", "Ge", "Ge", "Ge", "Ge", "Ge", "Ge", "Ge", "Ge", "Ge", "Ge", "Ge", "Ge", "Ge", "Ge", "Ge", "Ge", "Ge", "Ge", "Ge", "Ge", "Ge", "Ge", "Ge", "Ge", "Ge", "Ge", "Ge", "Ge", "Ge", "Ge", "Ge", "Ge", "Ge", "Ge", "Ge", "Ge", "Ge", "Ge", "Ge", "Ge", "Ge", "Ge", "Ge", "Ge", "Ge", "Ge", "Ge", "Ge", "Ge", "Ge", "Ge", "Ge", "Ge", "Ge", "Ge", "Ge", "Ge", "Ge", "Ge", "Ge", "Ge", "Ge", "Ge", "Ge", "Ge", "Ge", "Ge", "Ge", "Ge", "Ge", "Ge", "Ge", "Ge", "Ge", "Ge", "Ge", "Ge", "Ge", "Ge", "Ge", "Ge", "Ge", "Ge", "Ge", "Ge", "Ge", "Ge", "Ge", "Ge", "Ge", "Ge", "Ge", "Ge", "Ge", "Ge", "Ge", "Ge", "Ge", "Ge", "Ge", "Ge", "Ge", "Ge", "Ge", "Ge", "Ge", "Ge", "Ge", "Ge", "Ge", "Ge", "Ge", "Ge", "Zr", "Zr", "Zr", "Zr", "Zr", "Zr", "Al", "Al", "Al", "Al", "Al", "Al", "Al", "Al", "Al", "Al", "Al", "Al", "Al", "Al", "Al", "Al", "Al", "Al", "Al", "Al", "Al", "Al", "Al", "Al", "Zr", "Zr", "Zr", "Zr", "Zr", "Zr", "Al", "Al", "Al", "Al", "Al", "Al", "Al", "Al", "Al", "Al", "Al", "Al", "Zr", "Zr", "Zr", "Zr", "Zr", "Zr", "Al", "Al", "Al", "Al", "Al", "Al"], "cartesian_positions_angstrom": [[-14.239, 4.896, -18.91], [-3.569, 1.96, -18.906], [-8.947, 2.009, -18.762], [-8.942, 4.761, -18.762], [-6.229, 1.981, -18.777], [-6.209, 4.763, -18.774], [-14.304, 2.039, -18.808], [-11.602, 1.971, -18.745], [-11.581, 4.779, -18.755], [-0.894, 5.109, -18.774], [-3.544, 4.892, -18.742], [-0.949, 2.205, -18.751], [-7.628, 0.529, -17.014], [-15.54, 3.693, -17.055], [-4.703, 3.181, -16.908], [-13.016, 0.476, -16.896], [-10.227, 3.295, -16.634], [-2.482, 1.323, -16.5], [-12.936, 3.299, -16.518], [-7.469, 3.358, -16.41], [-10.284, 0.452, -16.395], [-5.024, 0.294, -16.306], [-15.724, 0.894, -16.384], [-2.091, 4.144, -16.281], [-11.944, 5.103, -14.469], [-9.149, 1.951, -14.404], [-8.032, 5.215, -14.398], [-13.682, 1.363, -14.414], [-14.685, 4.177, -14.274], [-6.603, 1.67, -14.316], [-1.066, 2.497, -14.296], [-4.07, 2.714, -14.213], [-3.457, 5.628, -14.073], [-0.981, -0.031, -14.072], [-9.936, 2.784, -12.157], [-12.024, 4.145, -12.191], [-14.049, 2.66, -12.105], [-6.115, 2.853, -12.09], [-8.064, 4.343, -12.053], [-0.116, 4.358, -11.932], [-4.034, 4.358, -11.985], [-2.051, 2.85, -11.957], [-12.023, 5.616, -10.156], [-10.038, 1.403, -10.115], [-8.018, 0.038, -10.04], [-14.023, 1.39, -10.023], [-6.036, 1.477, -10.049], [-2.018, 1.395, -10.003], [-16.048, 0.042, -9.944], [-4.055, 0.04, -9.967], [-10.045, 2.82, -8.074], [-12.024, 4.28, -8.065], [-14.015, 2.846, -8.032], [-8.044, 4.267, -8.044], [-6.042, 2.85, -8.019], [-2.021, 2.845, -8.022], [-16.047, 4.236, -8.005], [-4.034, 4.247, -8.005], [-14.047, 1.419, -6.02], [-10.033, 1.419, -6.02], [-6.02, 1.419, -6.02], [-2.007, 1.419, -6.02], [-12.04, 0.0, -6.02], [-8.027, 0.0, -6.02], [-4.013, 0.0, -6.02], [0.0, 0.0, -6.02], [-12.04, 4.257, -4.013], [-8.027, 4.257, -4.013], [-4.013, 4.257, -4.013], [0.0, 4.257, -4.013], [-10.033, 2.838, -4.013], [-6.02, 2.838, -4.013], [-2.007, 2.838, -4.013], [-14.047, 2.838, -4.013], [-10.033, 1.419, -2.007], [-6.02, 1.419, -2.007], [-2.007, 1.419, -2.007], [-14.047, 1.419, -2.007], [-8.027, 0.0, -2.007], [-4.013, 0.0, -2.007], [0.0, 0.0, -2.007], [-12.04, 0.0, -2.007], [-8.027, 4.257, 0.0], [-4.013, 4.257, 0.0], [0.0, 4.257, 0.0], [-12.04, 4.257, 0.0], [-6.02, 2.838, 0.0], [-2.007, 2.838, 0.0], [-14.047, 2.838, 0.0], [-10.033, 2.838, 0.0], [-6.02, 1.419, 2.007], [-2.007, 1.419, 2.007], [-14.047, 1.419, 2.007], [-10.033, 1.419, 2.007], [-4.013, 0.0, 2.007], [0.0, 0.0, 2.007], [-12.04, 0.0, 2.007], [-8.027, 0.0, 2.007], [-4.013, 4.257, 4.013], [0.0, 4.257, 4.013], [-12.04, 4.257, 4.013], [-8.027, 4.257, 4.013], [-2.007, 2.838, 4.013], [-14.047, 2.838, 4.013], [-10.033, 2.838, 4.013], [-6.02, 2.838, 4.013], [-2.007, 1.419, 6.02], [-14.047, 1.419, 6.02], [-10.033, 1.419, 6.02], [-6.02, 1.419, 6.02], [0.0, 0.0, 6.02], [-12.04, 0.0, 6.02], [-8.027, 0.0, 6.02], [-4.013, 0.0, 6.02], [-10.034, 2.839, 8.017], [-8.016, 4.244, 8.025], [-12.052, 4.244, 8.025], [-14.052, 2.834, 8.034], [-6.017, 2.834, 8.033], [-4.016, 4.279, 8.048], [-16.053, 4.279, 8.048], [-2.008, 2.859, 8.064], [-10.035, 1.328, 9.946], [-4.017, 0.069, 10.04], [-0.0, 0.069, 10.04], [-12.044, 5.642, 10.04], [-8.026, 5.644, 10.04], [-14.018, 1.434, 10.059], [-6.052, 1.436, 10.06], [-2.008, 1.476, 10.119], [-10.034, 2.669, 11.942], [-14.035, 2.893, 12.035], [-11.945, 4.19, 12.024], [-8.126, 4.192, 12.026], [-6.036, 2.893, 12.037], [-4.037, 4.343, 12.031], [-16.032, 4.345, 12.033], [-2.008, 2.864, 12.21], [-14.11, 1.825, 14.245], [-5.975, 1.817, 14.243], [-10.035, 1.664, 14.247], [-8.752, 5.06, 14.256], [-11.334, 5.066, 14.254], [-15.788, 5.308, 14.312], [-4.275, 5.308, 14.306], [-0.618, 2.007, 14.375], [-3.411, 2.009, 14.371], [-7.395, 0.707, 16.264], [-12.707, 0.694, 16.267], [-2.018, 0.584, 16.35], [-10.048, 3.51, 16.327], [-15.415, 3.474, 16.367], [-4.672, 3.478, 16.359], [-12.731, 3.521, 16.502], [-7.361, 3.534, 16.491], [-2.017, 3.429, 16.619], [-15.394, 0.644, 16.851], [-4.701, 0.651, 16.838], [-10.049, 0.681, 16.867], [-6.048, 2.125, 18.637], [-14.044, 2.114, 18.647], [-11.404, 2.119, 18.656], [-14.051, 4.882, 18.656], [-6.044, 4.896, 18.648], [-8.691, 2.127, 18.651], [-11.408, 4.883, 18.644], [-8.688, 4.886, 18.64], [-0.69, 4.876, 18.676], [-3.35, 4.882, 18.668], [-0.701, 2.082, 18.678], [-3.34, 2.086, 18.672], [-12.723, 0.664, 20.794], [-15.399, 3.486, 20.826], [-2.019, 0.648, 20.823], [-4.694, 3.503, 20.816], [-7.371, 0.683, 20.789], [-10.047, 3.5, 20.801], [-12.723, 3.502, 20.911], [-15.395, 0.645, 20.918], [-2.018, 3.486, 20.932], [-4.698, 0.663, 20.904], [-7.371, 3.522, 20.899], [-10.048, 0.662, 20.89], [-14.059, 2.056, 22.984], [-0.681, 4.901, 22.993], [-3.357, 2.067, 22.972], [-6.033, 4.94, 22.962], [-8.71, 2.108, 22.96], [-11.386, 4.927, 22.967], [-11.385, 2.083, 22.963], [-14.066, 4.903, 22.982], [-0.678, 2.053, 22.99], [-3.355, 4.91, 22.98], [-6.032, 2.102, 22.964], [-8.711, 4.95, 22.957], [-12.72, 3.474, 25.032], [-15.398, 0.63, 25.073], [-2.014, 3.467, 25.048], [-4.692, 0.662, 25.024], [-7.376, 3.554, 25.012], [-10.048, 0.702, 25.031], [-12.723, 0.627, 25.128], [-15.394, 3.469, 25.138], [-2.023, 0.626, 25.162], [-4.694, 3.493, 25.112], [-7.373, 0.722, 25.102], [-10.046, 3.55, 25.131]]}}, {"contact_face": "(001)", "contact_strains_percent": [0.3, -5.4], "area_angstrom2": 91.1, "formula": "Al58Ge101Zr25", "electron_barrier_eV": 0.48, "hole_barrier_eV": 0.18, "interface_energy_J_per_m2": 1.04, "rough_electron_barriers_at_the_semiconductors_upper_and_lower_faces_from_the_field_in_its_middle_eV": [0.42, 0.53], "depth_of_the_deepest_atom_whose_bonding_differs_from_the_bulks_angstrom": 4.0, "k_mesh": [4, 2, 1], "largest_force_eV_per_angstrom": 0.111, "relaxation_settled": true, "thickest_mixed_layer_angstrom": 2.9, "contact_atoms": 83, "contact_atoms_over_3.6_angstrom_from_the_semiconductors": 53, "structure_from_the_learned_potential": {"lattice_angstrom": [[8.027, 0.0, 0.0], [0.0, 11.351, 0.0], [-2.094, -4.036, 40.543]], "species": ["Al", "Al", "Al", "Al", "Al", "Al", "Al", "Al", "Al", "Al", "Al", "Al", "Ge", "Al", "Al", "Al", "Al", "Ge", "Zr", "Zr", "Zr", "Zr", "Zr", "Zr", "Ge", "Ge", "Ge", "Ge", "Ge", "Ge", "Ge", "Ge", "Ge", "Zr", "Ge", "Ge", "Ge", "Ge", "Ge", "Ge", "Ge", "Ge", "Ge", "Ge", "Ge", "Ge", "Ge", "Ge", "Ge", "Ge", "Ge", "Ge", "Ge", "Ge", "Ge", "Ge", "Ge", "Ge", "Ge", "Ge", "Ge", "Ge", "Ge", "Ge", "Ge", "Ge", "Ge", "Ge", "Ge", "Ge", "Ge", "Ge", "Ge", "Ge", "Ge", "Ge", "Ge", "Ge", "Ge", "Ge", "Ge", "Ge", "Ge", "Ge", "Ge", "Ge", "Ge", "Ge", "Ge", "Ge", "Ge", "Ge", "Ge", "Ge", "Ge", "Ge", "Ge", "Ge", "Ge", "Ge", "Ge", "Ge", "Ge", "Ge", "Ge", "Ge", "Ge", "Ge", "Ge", "Ge", "Ge", "Ge", "Ge", "Ge", "Ge", "Ge", "Ge", "Ge", "Ge", "Ge", "Ge", "Ge", "Ge", "Ge", "Zr", "Zr", "Zr", "Zr", "Zr", "Zr", "Al", "Al", "Al", "Al", "Al", "Al", "Al", "Al", "Al", "Al", "Al", "Al", "Al", "Al", "Al", "Al", "Al", "Al", "Al", "Al", "Al", "Al", "Al", "Al", "Zr", "Zr", "Zr", "Zr", "Zr", "Zr", "Al", "Al", "Al", "Al", "Al", "Al", "Al", "Al", "Al", "Al", "Al", "Al", "Zr", "Zr", "Zr", "Zr", "Zr", "Zr", "Al", "Al", "Al", "Al", "Al", "Al"], "cartesian_positions_angstrom": [[4.098, 7.533, -15.135], [2.079, 5.64, -15.092], [6.113, 5.643, -15.095], [4.099, 3.789, -15.078], [8.108, 7.516, -15.079], [2.086, 9.422, -15.092], [6.106, 9.418, -15.09], [8.102, 3.781, -15.054], [8.107, 11.282, -15.058], [4.096, 11.248, -15.05], [6.104, 1.839, -15.053], [2.089, 1.833, -15.052], [4.173, 5.673, -12.779], [8.108, 1.837, -13.128], [8.103, 5.679, -12.884], [8.093, 9.439, -13.021], [4.102, 1.835, -13.186], [4.142, 9.437, -12.787], [2.198, 7.56, -12.858], [6.022, 7.553, -12.869], [6.07, 3.736, -12.719], [2.13, 3.719, -12.715], [2.143, 11.286, -12.596], [6.055, 11.312, -12.616], [4.13, 3.93, -10.707], [8.091, 3.896, -10.827], [1.81, 9.214, -10.637], [2.166, 5.726, -10.825], [7.847, 7.752, -10.976], [5.894, 1.807, -10.413], [1.831, 1.77, -10.385], [-0.011, -0.104, -10.428], [3.997, 11.39, -10.328], [6.207, 5.83, -9.936], [0.795, 6.501, -8.992], [4.085, 9.955, -8.151], [7.849, 10.003, -8.119], [2.087, 2.838, -8.098], [4.153, 4.31, -8.126], [6.042, 2.734, -8.069], [5.978, 8.268, -8.251], [1.915, 8.663, -8.049], [8.021, 4.226, -8.037], [6.02, 7.095, -6.02], [6.02, 1.419, -6.02], [2.007, 7.095, -6.02], [2.007, 1.419, -6.02], [0.0, 0.0, -6.02], [0.0, 5.676, -6.02], [4.013, 0.0, -6.02], [4.013, 5.676, -6.02], [0.0, 9.932, -4.013], [0.0, 4.257, -4.013], [4.013, 9.932, -4.013], [4.013, 4.257, -4.013], [2.007, 2.838, -4.013], [2.007, 8.514, -4.013], [6.02, 2.838, -4.013], [6.02, 8.514, -4.013], [2.007, 1.419, -2.007], [2.007, 7.095, -2.007], [6.02, 1.419, -2.007], [6.02, 7.095, -2.007], [4.013, 5.676, -2.007], [4.013, 0.0, -2.007], [0.0, 5.676, -2.007], [0.0, 0.0, -2.007], [4.013, 4.257, 0.0], [4.013, 9.932, 0.0], [0.0, 4.257, 0.0], [0.0, 9.932, 0.0], [6.02, 8.514, 0.0], [6.02, 2.838, 0.0], [2.007, 8.514, 0.0], [2.007, 2.838, 0.0], [6.02, 7.095, 2.007], [6.02, 1.419, 2.007], [2.007, 7.095, 2.007], [2.007, 1.419, 2.007], [0.0, 0.0, 2.007], [0.0, 5.676, 2.007], [4.013, 0.0, 2.007], [4.013, 5.676, 2.007], [0.0, 9.932, 4.013], [0.0, 4.257, 4.013], [4.013, 9.932, 4.013], [4.013, 4.257, 4.013], [2.007, 2.838, 4.013], [2.007, 8.514, 4.013], [6.02, 2.838, 4.013], [6.02, 8.514, 4.013], [2.007, 1.419, 6.02], [2.007, 7.095, 6.02], [6.02, 1.419, 6.02], [6.02, 7.095, 6.02], [4.013, 5.676, 6.02], [4.013, 0.0, 6.02], [0.0, 5.676, 6.02], [0.0, 0.0, 6.02], [6.016, 8.625, 7.949], [4.014, 4.16, 7.996], [8.024, 4.161, 7.995], [2.004, 8.59, 7.993], [8.027, 10.024, 8.076], [4.007, 10.025, 8.076], [2.005, 2.74, 8.09], [6.019, 2.738, 8.109], [6.016, 7.12, 9.827], [4.037, 5.717, 9.862], [7.995, 5.717, 9.863], [2.003, 7.066, 9.889], [8.014, 11.307, 10.232], [4.025, 11.308, 10.232], [2.006, 1.458, 10.268], [6.019, 1.481, 10.294], [2.007, 3.554, 11.994], [6.022, 8.074, 12.053], [2.01, 8.089, 12.092], [4.159, 5.013, 12.193], [7.884, 5.013, 12.193], [8.016, 9.688, 12.216], [4.032, 9.69, 12.216], [6.021, 3.132, 12.299], [2.009, 1.31, 13.074], [7.988, 7.267, 14.202], [4.05, 7.268, 14.202], [3.887, 3.377, 14.371], [0.123, 3.378, 14.372], [0.09, 11.162, 14.518], [3.923, 11.16, 14.52], [6.019, 1.617, 14.564], [6.02, 9.294, 14.571], [6.018, 5.303, 14.631], [2.005, 9.176, 14.688], [2.005, 5.394, 14.639], [2.004, 1.606, 15.514], [6.016, 7.283, 16.597], [4.032, 5.411, 16.636], [8.0, 5.413, 16.636], [7.996, 9.137, 16.667], [4.036, 9.137, 16.667], [2.003, 7.273, 16.649], [6.014, 3.514, 16.677], [6.017, 11.026, 16.717], [7.871, 1.606, 16.817], [4.16, 1.605, 16.82], [2.001, 3.678, 16.809], [2.003, 10.882, 16.843], [8.019, 11.038, 18.969], [8.01, 7.276, 18.896], [8.02, 3.515, 18.95], [4.013, 11.038, 18.972], [4.02, 7.275, 18.895], [4.011, 3.515, 18.95], [2.003, 9.132, 18.999], [2.002, 5.416, 18.981], [2.002, 1.604, 18.987], [6.016, 9.149, 18.963], [6.016, 5.398, 18.936], [6.016, 1.605, 19.02], [6.015, 11.036, 21.104], [6.014, 7.278, 21.083], [6.015, 3.512, 21.087], [2.002, 11.048, 21.098], [2.002, 7.278, 21.098], [2.002, 3.5, 21.083], [8.027, 1.598, 21.093], [8.016, 9.158, 21.101], [8.015, 5.394, 21.084], [4.005, 1.598, 21.094], [4.015, 9.156, 21.102], [4.016, 5.394, 21.086], [6.022, 1.6, 23.181], [6.02, 9.162, 23.232], [6.019, 5.391, 23.196], [2.005, 1.595, 23.18], [2.005, 9.162, 23.214], [2.004, 5.396, 23.183], [8.024, 11.057, 23.264], [8.023, 7.273, 23.255], [8.025, 3.497, 23.246], [4.013, 11.057, 23.258], [4.012, 7.274, 23.264], [4.012, 3.496, 23.242]]}, "structure_relaxed_in_r2scan": {"lattice_angstrom": [[8.027, 0.0, 0.0], [0.0, 11.351, 0.0], [-2.078, -4.041, 40.478]], "species": ["Al", "Al", "Al", "Al", "Al", "Al", "Al", "Al", "Al", "Al", "Al", "Al", "Ge", "Al", "Al", "Al", "Al", "Ge", "Zr", "Zr", "Zr", "Zr", "Zr", "Zr", "Ge", "Ge", "Ge", "Ge", "Ge", "Ge", "Ge", "Ge", "Ge", "Zr", "Ge", "Ge", "Ge", "Ge", "Ge", "Ge", "Ge", "Ge", "Ge", "Ge", "Ge", "Ge", "Ge", "Ge", "Ge", "Ge", "Ge", "Ge", "Ge", "Ge", "Ge", "Ge", "Ge", "Ge", "Ge", "Ge", "Ge", "Ge", "Ge", "Ge", "Ge", "Ge", "Ge", "Ge", "Ge", "Ge", "Ge", "Ge", "Ge", "Ge", "Ge", "Ge", "Ge", "Ge", "Ge", "Ge", "Ge", "Ge", "Ge", "Ge", "Ge", "Ge", "Ge", "Ge", "Ge", "Ge", "Ge", "Ge", "Ge", "Ge", "Ge", "Ge", "Ge", "Ge", "Ge", "Ge", "Ge", "Ge", "Ge", "Ge", "Ge", "Ge", "Ge", "Ge", "Ge", "Ge", "Ge", "Ge", "Ge", "Ge", "Ge", "Ge", "Ge", "Ge", "Ge", "Ge", "Ge", "Ge", "Ge", "Ge", "Zr", "Zr", "Zr", "Zr", "Zr", "Zr", "Al", "Al", "Al", "Al", "Al", "Al", "Al", "Al", "Al", "Al", "Al", "Al", "Al", "Al", "Al", "Al", "Al", "Al", "Al", "Al", "Al", "Al", "Al", "Al", "Zr", "Zr", "Zr", "Zr", "Zr", "Zr", "Al", "Al", "Al", "Al", "Al", "Al", "Al", "Al", "Al", "Al", "Al", "Al", "Zr", "Zr", "Zr", "Zr", "Zr", "Zr", "Al", "Al", "Al", "Al", "Al", "Al"], "cartesian_positions_angstrom": [[4.093, 7.56, -15.127], [2.071, 5.666, -15.083], [6.096, 5.661, -15.093], [4.091, 3.802, -15.089], [8.098, 7.52, -15.082], [2.077, 9.423, -15.091], [6.098, 9.424, -15.089], [8.095, 3.815, -15.073], [8.098, 11.292, -15.077], [4.079, 11.228, -15.051], [6.094, 1.85, -15.069], [2.082, 1.85, -15.07], [4.168, 5.67, -12.8], [8.107, 1.878, -13.187], [8.106, 5.691, -12.91], [8.105, 9.431, -13.077], [4.098, 1.831, -13.234], [4.147, 9.484, -12.488], [2.23, 7.577, -12.83], [6.006, 7.565, -12.879], [6.044, 3.75, -12.724], [2.139, 3.721, -12.69], [2.086, 11.323, -12.572], [6.103, 11.33, -12.546], [4.112, 3.899, -10.723], [8.105, 3.919, -10.856], [1.859, 9.212, -10.651], [2.135, 5.741, -10.843], [7.788, 7.825, -11.001], [5.817, 1.82, -10.405], [1.865, 1.762, -10.376], [0.01, -0.199, -10.386], [4.001, 11.346, -10.312], [6.206, 5.752, -9.947], [0.746, 6.574, -9.058], [4.076, 9.929, -8.136], [7.84, 9.965, -8.086], [2.095, 2.834, -8.094], [4.13, 4.325, -8.117], [6.03, 2.753, -8.061], [5.953, 8.239, -8.252], [1.907, 8.65, -7.99], [8.032, 4.227, -8.028], [6.02, 7.095, -6.02], [6.02, 1.419, -6.02], [2.007, 7.095, -6.02], [2.007, 1.419, -6.02], [0.0, 0.0, -6.02], [0.0, 5.676, -6.02], [4.013, 0.0, -6.02], [4.013, 5.676, -6.02], [0.0, 9.932, -4.013], [0.0, 4.257, -4.013], [4.013, 9.932, -4.013], [4.013, 4.257, -4.013], [2.007, 2.838, -4.013], [2.007, 8.514, -4.013], [6.02, 2.838, -4.013], [6.02, 8.514, -4.013], [2.007, 1.419, -2.007], [2.007, 7.095, -2.007], [6.02, 1.419, -2.007], [6.02, 7.095, -2.007], [4.013, 5.676, -2.007], [4.013, 0.0, -2.007], [0.0, 5.676, -2.007], [0.0, 0.0, -2.007], [4.013, 4.257, 0.0], [4.013, 9.932, 0.0], [0.0, 4.257, 0.0], [0.0, 9.932, 0.0], [6.02, 8.514, 0.0], [6.02, 2.838, 0.0], [2.007, 8.514, 0.0], [2.007, 2.838, 0.0], [6.02, 7.095, 2.007], [6.02, 1.419, 2.007], [2.007, 7.095, 2.007], [2.007, 1.419, 2.007], [0.0, 0.0, 2.007], [0.0, 5.676, 2.007], [4.013, 0.0, 2.007], [4.013, 5.676, 2.007], [0.0, 9.932, 4.013], [0.0, 4.257, 4.013], [4.013, 9.932, 4.013], [4.013, 4.257, 4.013], [2.007, 2.838, 4.013], [2.007, 8.514, 4.013], [6.02, 2.838, 4.013], [6.02, 8.514, 4.013], [2.007, 1.419, 6.02], [2.007, 7.095, 6.02], [6.02, 1.419, 6.02], [6.02, 7.095, 6.02], [4.013, 5.676, 6.02], [4.013, 0.0, 6.02], [0.0, 5.676, 6.02], [0.0, 0.0, 6.02], [6.02, 8.617, 7.961], [4.02, 4.152, 7.998], [8.021, 4.153, 7.998], [2.007, 8.589, 7.994], [8.03, 10.019, 8.075], [4.011, 10.019, 8.075], [2.007, 2.745, 8.083], [6.021, 2.729, 8.112], [6.021, 7.101, 9.829], [4.03, 5.715, 9.842], [8.012, 5.715, 9.843], [2.008, 7.068, 9.881], [8.005, 11.303, 10.232], [4.038, 11.303, 10.232], [2.008, 1.441, 10.266], [6.021, 1.482, 10.316], [2.01, 3.573, 11.999], [6.024, 8.056, 12.056], [2.011, 8.083, 12.086], [4.179, 5.062, 12.199], [7.865, 5.061, 12.199], [8.023, 9.685, 12.221], [4.027, 9.685, 12.222], [6.021, 3.163, 12.288], [2.007, 1.348, 13.084], [7.99, 7.29, 14.174], [4.051, 7.29, 14.174], [3.888, 3.376, 14.367], [0.129, 3.375, 14.364], [0.088, 11.189, 14.491], [3.928, 11.189, 14.491], [6.022, 1.623, 14.534], [6.02, 9.311, 14.62], [6.021, 5.322, 14.675], [2.007, 9.182, 14.749], [2.008, 5.406, 14.65], [2.008, 1.618, 15.498], [6.021, 7.3, 16.602], [4.035, 5.411, 16.646], [8.006, 5.412, 16.646], [7.994, 9.155, 16.659], [4.045, 9.154, 16.659], [2.008, 7.284, 16.663], [6.021, 3.498, 16.702], [6.02, 11.051, 16.733], [7.894, 1.609, 16.827], [4.149, 1.61, 16.826], [2.006, 3.665, 16.828], [2.008, 10.917, 16.854], [8.022, 11.04, 18.938], [8.018, 7.281, 18.86], [8.024, 3.521, 18.92], [4.02, 11.04, 18.936], [4.025, 7.278, 18.863], [4.016, 3.523, 18.923], [2.009, 9.137, 18.98], [2.005, 5.421, 18.957], [2.006, 1.609, 18.966], [6.021, 9.153, 18.952], [6.022, 5.403, 18.93], [6.019, 1.613, 18.981], [6.021, 11.053, 21.072], [6.016, 7.28, 21.055], [6.017, 3.505, 21.058], [2.005, 11.056, 21.068], [2.009, 7.284, 21.069], [2.008, 3.499, 21.054], [8.03, 1.602, 21.066], [8.021, 9.161, 21.07], [8.019, 5.399, 21.053], [4.012, 1.602, 21.065], [4.019, 9.16, 21.07], [4.021, 5.4, 21.051], [6.024, 1.606, 23.158], [6.017, 9.163, 23.187], [6.023, 5.393, 23.16], [2.001, 1.602, 23.155], [2.006, 9.161, 23.178], [2.005, 5.406, 23.14], [8.026, 11.06, 23.23], [8.026, 7.278, 23.222], [8.029, 3.502, 23.217], [4.014, 11.064, 23.231], [4.014, 7.275, 23.223], [4.011, 3.502, 23.2]]}}], "notes_on_the_results": {"notes": ["at electron barriers under 0.28 eV the Fermi level is inside r²SCAN's own conduction band, whose electrons may hold the barrier up", "in 1 of its 3 cells the two crystals have mixed, so the interface isn't abrupt: the barrier there is that of the mixed layer found, and not of the contact's own crystal and face, and the interface energy includes the heat of that reaction, as far as this thin cell and short search let it go", "the search could add or remove atoms at the chemical potentials given, as if from a reservoir, and the interface energy includes what that gained; had the two crystals been their only source, with pure elements left over, the same cells would give 1.58 J/m², or less if those elements reacted in turn"]}, "run_times": ["structure search with the learned potential PET-MAD, 4 runs (138 to 207 atoms): 754 to 1,308 s each on 16 vCPUs (AMD EPYC).", "r²SCAN relaxation in our DFT code, 2 runs (138 to 184 atoms): 104 to 225 s each on 16 vCPUs (AMD EPYC).", "r²SCAN single point in our DFT code (138 atoms): 426 s on 16 vCPUs (AMD EPYC).", "r²SCAN relaxation in our DFT code (207 atoms): 151 s on 60 vCPUs (AMD EPYC).", "r²SCAN single point in our DFT code, 2 runs (184 to 207 atoms): 191 to 262 s each on 60 vCPUs (AMD EPYC, Intel Xeon)."]}